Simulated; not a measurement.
{"formula": "Hf2Zn", "space_group": "I4/mmm", "property": "shifts of the vibrations at Γ with pressure", "method": {"name": "harmonic modes at Γ, from force constants by perturbation theory in r²SCAN, in cells with 2% less and more volume, with the shape and atoms relaxed", "program": "The DFT code, with our own scripts for the modes and their slopes", "known_error": "In our only test on a metal, Sb, the slope was nearly twice the measured one, while in 14 insulators without moments, half of 62 measured slopes, all under 10 cm⁻¹ per GPa, were met within 0.4."}, "notes": ["A Grüneisen parameter is −d ln ν/d ln V, and a slope is that times the frequency over the bulk modulus, both at zero pressure and 0 K.", "In our tests, two codes' Grüneisen parameters differed by up to 0.15 for lines above 170 cm⁻¹, and mostly by up to 0.4 for those from 90 to 150, and none under 90 was compared. For a line near 90 cm⁻¹ that pressure softens fast, they were −5.9 and −4.4.", "In our tests on 20 non-magnetic metals in r²SCAN, 1.5 times the k-points along each axis changed the highest line's Grüneisen parameter by 3% or less in 18, and by 10 and 14% in the other two.", "The k-points can move a metal's low modes far: in our tests a denser mesh raised one by half in one metal, and made a large imaginary one real in another.", "The values leave out spin–orbit coupling."], "caution": "Some of these results are doubtful; see the notes after them.", "values": {"highest_mode_slope_cm-1_per_GPa": 2.6, "highest_mode_gruneisen_parameter": 1.9, "least_gruneisen_parameter_of_modes_from_50_cm-1": 0.9, "modes": [{"frequency_cm-1": 126, "symmetry": "Eg", "allowed_in": "Raman", "gruneisen_parameter": 0.9, "slope_cm-1_per_GPa": 0.9, "kinetic_energy_and_motion": "Hf 100%"}, {"frequency_cm-1": 154, "symmetry": "Eu", "allowed_in": "infrared", "gruneisen_parameter": 1.9, "slope_cm-1_per_GPa": 2.4, "kinetic_energy_and_motion": "Zn 85%, Hf 15%"}, {"frequency_cm-1": 159, "symmetry": "A1g", "allowed_in": "Raman", "gruneisen_parameter": 1.3, "slope_cm-1_per_GPa": 1.7, "kinetic_energy_and_motion": "Hf 100%"}, {"frequency_cm-1": 164, "symmetry": "A2u", "allowed_in": "infrared", "gruneisen_parameter": 1.9, "slope_cm-1_per_GPa": 2.6, "kinetic_energy_and_motion": "Zn 85%, Hf 15%"}], "bulk_modulus_GPa": 118, "percent_change_of_axes_for_1_percent_of_volume": {"a": 0.33, "c": 0.34}}, "structure": {"cell": {"a": 3.234, "c": 11.2}, "sites": [["Hf", "4e", 0, 0, 0.3416], ["Zn", "2a", 0, 0, 0]], "relaxed_in": "r²SCAN", "starting_structure": "a calculated one from the Materials Project"}, "ground_state": {"method": "r²SCAN", "program": "dft", "energy_above_hull_meV_per_atom": 0, "magnetic_order": "none"}, "notes_on_the_results": {"notes": ["If it's really a metal, free electrons largely hide the infrared lines.", "A separate calculation of its harmonic spectrum, by frozen waves, found no imaginary mode at its own wavevectors."]}, "run_times": {"this_property": ["r²SCAN relaxation in a fixed cell, 5 runs (3 atoms, 3,888 k-points): from 6 s (1 step) to 12 s (3 steps) on 16 vCPUs (AMD EPYC), summing to 47 s.", "r²SCAN DFPT Γ-point phonons with their ground state, 3 runs (3 atoms, 3,200 k-points): 7.5 to 7.7 min each on 16 vCPUs (AMD EPYC), summing to 23 min.", "Together these used 6.3 vCPU-hours."]}}